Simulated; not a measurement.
{"formula": "CaIn2O4", "space_group": "Fd-3m", "property": "point defect", "of": {"defect": "interstitial Ca"}, "method": {"name": "r²SCAN supercell at one k-point, searched from several starting structures in PBEsol, corrected for its size, and set against HSE06's band edges", "program": "VASP 6.6.1, with our DFT code for the band edges and the permittivity, and pydefect 0.10.1 for the correction", "known_error": "This sort of defect wasn't checked systematically, but donors' levels deeper than 0.1 eV were 0.4 eV from measured ones on average, and anion vacancies' 0.6 eV; formation energies were 0.5 eV off for Schottky and Frenkel pairs, nearly all in halides, and a like calculation of neutral oxygen vacancies was 0.8 eV off."}, "notes": ["Charges from +2 to 0 were calculated, in a supercell of 84 atoms whose images lie 11.4 Å apart. There, at one mean-value k-point, away from Γ, VASP relaxed seven defect structures with PBEsol, and then, with r²SCAN, the best at each charge that the defect held. A relaxation stops, often at its first step in the second functional, once it is predicted to gain under 4 meV more in the first or 8 meV in the second, and that gain is counted. One that runs out of steps may have up to 50 meV left. The size correction (after Kumagai and Oba) uses a static permittivity of 9.3.", "Only its likeliest places were calculated, so a lower one may have been missed. Only the nearest neighbours are listed, so longer bonds may be left out. HSE06 often makes so wide a gap too narrow, by a few tenths of an eV or, in the widest, by over 2 eV, so levels may lie further from one edge or both than is given, and one just inside the true gap may be missed. The edges' error also passes into the formation energies of charged states, and of those with a shallow or localised carrier.", "The remaining notes are on the crystal's structure and ground state.", "The gap in r²SCAN is typically 20 to 30% too narrow, by our tests."], "caution": "Some of these results are doubtful; see the notes after them.", "values": {"host_band_gap_eV": 3.56, "stable_charges": [2, 1, 0], "further_charges_may_be_stable": true, "transition_levels": [{"charges": "+2/+1", "above_valence_band_eV": 3.36, "below_conduction_band_eV": 0.2, "kind": "shallow donor"}, {"charges": "+1/0", "above_valence_band_eV": 3.51, "below_conduction_band_eV": 0.05, "kind": "shallow donor"}], "formation_energy_with_fermi_level_at_valence_band_top_eV": {"+2": -3.5, "+1": -0.14, "0": 3.37}, "formation_energy_with_fermi_level_in_mid_gap_eV": 0.06, "growth_for_these_energies": {"favours_the_defect": "most", "chemical_potentials_from_elements_at_0_K_eV": {"Ca": -3.34}, "in_equilibrium_with": ["elemental In", "solid CaO from the Materials Project"]}, "opposite_growth": {"chemical_potentials_from_elements_at_0_K_eV": {"Ca": -5.39}, "in_equilibrium_with": ["O₂ gas at 1000 K and 1 bar", "solid In₂O₃ from the Materials Project"], "adds_to_formation_energy_eV": 2.05}}, "structure": {"origin_choice": 2, "cell": {"a": 9.28}, "sites": [["Ca", "8a", 0.125, 0.125, 0.125], ["In", "16d", 0.5, 0.5, 0.5], ["O", "32e", 0.264, 0.264, 0.264]], "relaxed_in": "r²SCAN", "starting_structure": "a calculated one from the Materials Project"}, "ground_state": {"method": "r²SCAN", "program": "our DFT code", "energy_above_hull_meV_per_atom": 16, "magnetic_order": "none"}, "notes_on_the_results": {"notes": ["Aligned by the mean electrostatic potential, HSE06's valence-band top lies 0.69 eV below r²SCAN's, and its conduction-band bottom 0.23 eV above r²SCAN's, whose gap is 2.64 eV with the supercell's settings. Unless it is said below, a deep level stays put while those edges move, so its depth changes by that edge's shift.", "The level (+2/+1) is shallow: no deeper state of its electron was found by a search that began in PBEsol, and a hydrogen-like model with a calculated band mass of 0.32 free-electron masses binds it by roughly 0.2 eV. The level (+1/0) is shallow: no deeper state of its electron was found by a search that began in PBEsol, and a hydrogen-like model with a calculated band mass of 0.32 free-electron masses binds it by roughly 0.05 eV.", "At a charge of +2, it has 6 O at 2.32 to 2.39 Å, and 2 Ca atoms have moved 1.5 Å away from it.", "From its element at 0 K, whatever else that would form, it costs 3.34 eV less.", "No run was made at a negative charge, since the search stops where PBEsol shows no level of the defect's own for more electrons, so such a state isn't ruled out.", "O₂ is taken as no richer than at 1000 K and 1 bar, and all else is at 0 K. With the Fermi level less than 1.75 eV above the valence-band top its energy is below zero, so it would form until it had pushed the Fermi level back.", "The remaining notes are on the crystal's structure and ground state.", "The crystal lies 16 meV per atom above another structure of this formula, one built by analogy with a form of SrIn₂O₄, in space group Pnma."]}, "run_times": {"this_property": ["Our DFT code, r²SCAN single point (14 atoms, 4×4×4 k-mesh): 6 s on 4 vCPUs (Intel Xeon).", "Our DFT code, HSE06 single point with band energies (14 atoms, 4×4×4 k-mesh, bands at 1 k-point): 21 s on 16 vCPUs (Intel Xeon).", "Our DFT code, r²SCAN single point with band energies (14 atoms, 5×5×5 k-mesh, bands at 4 k-points): 4 s on 4 vCPUs (Intel Xeon 6975P-C).", "Our DFT code, r²SCAN DFPT Γ-point phonons, permittivity and Born charges with their ground state (14 atoms, 4×4×4 k-mesh, further k-points of its own for the field's response): 55 s on 4 vCPUs (Intel Xeon 6975P-C).", "pydefect, finite-size charge corrections, 6 runs: 3 s each on 4 vCPUs (AMD EPYC), summing to 18 s.", "Its runs, timed or not, include those on the perfect crystal, and any on an element, but not those behind its hull of competing phases."]}}